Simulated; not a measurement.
{"formula": "SrCa2(TeO3)3", "space_group": "P2_1", "property": "relaxed structure and formation energy", "method": {"name": "r²SCAN", "program": "our DFT code", "known_error": "On oxides and halides in our tests, it missed measured formation enthalpies by 0.07 eV per atom and volumes by 1% on average. Its competing phases and elements may have used any of our builds. Put on one zero, their energies agreed within 0.13 meV per atom in nine of ten, but about one magnetic run in fifty ended in another state."}, "notes": ["A learned potential took the relaxation's first steps, and DFT finished it. No distortion of lower symmetry was looked for, except any that an order of spins or orbitals brings, so the crystal may be unstable against one.", "The values with spin–orbit coupling rest on a further run, with no atom moved. All the others leave it out. In our tests on six compounds, our DFT code and VASP differed by 0.01 eV per atom on average in the coupling's effect on the formation energy.", "The hull is built from a list of measured and predicted phases of these elements, in the same method. Most of those were relaxed by a learned potential and then loosely by DFT, which in a few left the potential's cell as it was.", "A label such as Ca1 counts that element's sites, in the structure's order.", "The formation energy is relative to fcc Sr (ferromagnetic in r²SCAN, unlike the real metal; the moments lower that metal by about 8 meV per Sr atom), fcc Ca, trigonal Te and O₂ molecules.", "Our list of phases has no other structure of this formula, so none was compared.", "The relaxed crystal is itself among the listed phases, one from the Materials Project.", "The gap in r²SCAN is typically 20 to 30% too narrow, by our tests."], "structure": {"cell": {"a": 8.726, "b": 5.718, "c": 11.349, "beta": 109.95}, "sites": [["Sr", "2a", 0.0057, 0, 0.1392], ["Ca", "2a", 0.0205, 0.9427, 0.6155], ["Ca", "2a", 0.302, 0.9937, 0.9482], ["Te", "2a", 0.2585, 0.4967, 0.1712], ["Te", "2a", 0.3072, 0.9174, 0.4798], ["Te", "2a", 0.3325, 0.4389, 0.7534], ["O", "2a", 0.0773, 0.4323, 0.2172], ["O", "2a", 0.1598, 0.1483, 0.4845], ["O", "2a", 0.1629, 0.2394, 0.7538], ["O", "2a", 0.1714, 0.7312, 0.0522], ["O", "2a", 0.1819, 0.6822, 0.5158], ["O", "2a", 0.2038, 0.2553, 0.0514], ["O", "2a", 0.2358, 0.7094, 0.7911], ["O", "2a", 0.2655, 0.8826, 0.3095], ["O", "2a", 0.4633, 0.3389, 0.9137]], "relaxed_in": "r²SCAN", "before_relaxation": {"source": "a calculated one from the Materials Project", "space_group": "P2_1", "cell": {"a": 8.791, "b": 5.793, "c": 11.537, "beta": 109.71}, "sites": [["Sr", "2a", 0.0016, 0, 0.1373], ["Ca", "2a", 0.0196, 0.9472, 0.6161], ["Ca", "2a", 0.3027, 0.9909, 0.949], ["Te", "2a", 0.2558, 0.4978, 0.1706], ["Te", "2a", 0.306, 0.9212, 0.4768], ["Te", "2a", 0.3335, 0.4369, 0.7535], ["O", "2a", 0.073, 0.4253, 0.2145], ["O", "2a", 0.1613, 0.1538, 0.4868], ["O", "2a", 0.1624, 0.2392, 0.7547], ["O", "2a", 0.1665, 0.7297, 0.0511], ["O", "2a", 0.184, 0.6839, 0.5161], ["O", "2a", 0.2102, 0.2557, 0.0527], ["O", "2a", 0.2398, 0.7082, 0.7935], ["O", "2a", 0.2619, 0.883, 0.3069], ["O", "2a", 0.4673, 0.3298, 0.9106]]}}, "values": {"formation_energy_eV_per_atom": -2.12, "energy_above_hull_meV_per_atom": 6, "cohesive_energy_eV_per_atom": 4.68, "band_gap_eV": 3.78, "gap_is_direct": true, "least_direct_gap_eV": 3.78, "density_g_per_cm3": 4.33, "volume_Å3_per_atom": 17.74, "magnetic_order": "none", "formation_energy_with_spin_orbit_eV_per_atom": -2.109, "band_gap_with_spin_orbit_eV": 3.77, "least_direct_gap_with_spin_orbit_eV": 3.77, "dimensions_of_bonding": 3, "is_polar": true, "nearest_neighbours_Å": {"Te–O": 1.85, "Ca–O": 2.24, "Sr–O": 2.52}, "neighbours": {"Sr": "8 O at 2.52 to 2.76 Å [1 more O at 3.37 Å]", "Ca1": "7 O at 2.32 to 2.59 Å", "Ca2": "6 O at 2.24 to 2.55 Å [1 more O at 3.22 Å]", "Te1, Te2 and Te3": "3 O at 1.85 to 1.88 Å [TeO₃ trigonal pyramid]", "O1": "1 Te at 1.86 Å, 1 Ca at 2.33 Å and 1 Sr at 2.63 Å", "O2, O5 and O9": "1 Te at 1.86 to 1.88 Å and 2 Ca at 2.29 to 2.56 Å", "O3 and O7": "1 Te at 1.87 to 1.88 Å, 2 Ca at 2.34 to 2.59 Å and 1 Sr at 2.66 to 2.76 Å", "O4 and O6": "1 Te at 1.87 to 1.88 Å, 1 Ca at 2.24 to 2.42 Å and 2 Sr at 2.53 to 2.70 Å", "O8": "1 Te at 1.85 Å and 1 Sr at 2.52 Å"}, "shortest_distances_of_other_pairs_Å": {"Ca–Ca": 3.75, "Sr–Ca": 3.79}, "lowest_mixture_of_other_formulas": [{"formula": "CaTeO3", "space_group": "P4_3", "share_of_atoms": 0.615, "formation_energy_eV_per_atom": -2.134}, {"formula": "Sr3Te4O11", "space_group": "P-1", "share_of_atoms": 0.277, "formation_energy_eV_per_atom": -1.963, "structure_is_from": "the Materials Project"}, {"formula": "Sr2CaTeO6", "space_group": "P2_1/c", "share_of_atoms": 0.103, "formation_energy_eV_per_atom": -2.617, "structure_is_from": "the Materials Project"}, {"formula": "Te", "share_of_atoms": 0.005}], "energy_above_that_mixture_meV_per_atom": 6}, "notes_on_the_results": {"notes": ["Through its 8 O, Sr shares edges with 2 Sr, 4 Ca and 3 Te, and corners with 1 Ca and 2 Te. Through its 7 O, Ca1 shares edges with 1 Sr, 3 Ca and 1 Te, and corners with 1 Sr and 5 Te. Through its 6 O, Ca2 shares edges with 3 Sr, 1 Ca and 1 Te, and corners with 2 Ca (Ca–O–Ca 128°) and 4 Te. Through its 3 O, Te1 shares edges with 2 Sr, and corners with 1 Sr and 3 Ca. Through its 3 O, Te2 shares an edge with 1 Ca, and corners with 1 Sr and 2 Ca. Through its 3 O, Te3 shares edges with 1 Sr and 1 Ca, and corners with 4 Ca.", "No moments survive from a start with parallel spins.", "The band gap is direct, at Γ. The conduction bands are as low at the zone-boundary point k = (0, 0, 0.5), to within 0.01 eV. Here k is in the reciprocal axes of the conventional cell."]}, "run_times": {"relaxation_and_ground_state": ["The learned potential PET-MAD, first guess at the structure, which DFT may not use (30 atoms): 27 s on 4 vCPUs (AMD EPYC).", "Our DFT code, r²SCAN single point, 2 runs (30 atoms): 22 s (24 k-points, spin-polarised) and 26 s (80 k-points) on 16 vCPUs (AMD EPYC).", "Our DFT code, r²SCAN single point (30 atoms, 12 k-points): 15 s on 4 vCPUs (AMD EPYC).", "Our DFT code, r²SCAN relaxation (30 atoms, 24 k-points, 7 steps): 26 s on 16 vCPUs (AMD EPYC).", "Our DFT code, r²SCAN single point with band energies, 2 runs (30 atoms, 24 k-points): 14 s (bands at 10 k-points) and 35 s (bands at 60 k-points) on 16 vCPUs (AMD EPYC).", "Our DFT code, r²SCAN+SOC single point with band energies (30 atoms, 12 k-points, bands at 12 k-points): 42 s on 16 vCPUs (AMD EPYC).", "Together these used 47 vCPU-minutes."]}}